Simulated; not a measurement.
{"formula": "NaPO3NH3", "space_group": "P6_3", "property": "point defect", "of": {"defect": "S on N's site"}, "method": {"name": "HSE06 supercell at one k-point, with the atoms held where r²SCAN left them after a search in PBEsol, and corrected for its size", "program": "VASP 6.6.1, with our DFT code for the band gap and the permittivities, and pydefect 0.10.1 for the correction"}, "notes": ["Charges from +1 to −1 were calculated, in a supercell of 108 atoms whose images lie 9.9 Å apart. There, at one mean-value k-point, away from Γ, VASP relaxed eleven defect structures with PBEsol, and then, with r²SCAN, the best at each charge that the defect held. A relaxation stops, often at its first step in the second functional, once it is predicted to gain under 4 meV more in the first or 8 meV in the second, and that gain is counted. One that runs out of steps may have up to 50 meV left. The size correction (after Kumagai and Oba) uses a static permittivity of 4.4 to 5.6 by axis.", "Only the nearest neighbours are listed, so longer bonds may be left out.", "The remaining notes are on the crystal's structure and ground state.", "The gap in r²SCAN is typically 20 to 30% too narrow, by our tests."], "caution": "Some of these results are doubtful; see the notes after them.", "values": {"host_band_gap_eV": 7.06, "stable_charges": [1, -1], "transition_levels": [{"charges": "+1/-1", "above_valence_band_eV": 4.27, "below_conduction_band_eV": 2.79}]}, "structure": {"cell": {"a": 5.743, "c": 5.995}, "sites": [["Na", "2a", 0, 0, 0], ["P", "2b", "1/3", "2/3", 0.1901], ["O", "6c", 0.1495, 0.3739, 0.2485], ["N", "2b", "1/3", "2/3", 0.8923], ["H", "6c", 0.1549, 0.6473, 0.8314]], "relaxed_in": "r²SCAN", "starting_structure": "a calculated one from the Materials Project"}, "ground_state": {"method": "r²SCAN", "program": "our DFT code", "energy_above_hull_meV_per_atom": 0, "magnetic_order": "none"}, "notes_on_the_results": {"notes": ["VASP then ran HSE06 on three of the defect's structures and on the perfect cell, with the atoms held. Those are the states that were stable in r²SCAN or might become so, and the hybrid hasn't tested any other charge. The valence-band top is the perfect cell's highest level, moved by r²SCAN's step from its k-point to the true top, and the gap of 7.1 eV is HSE06's by our DFT code.", "As the Fermi level rises through the gap, the defect's charge goes from +1 to −1. (+1/−1) lies 4.27 eV above the valence-band top and 2.79 eV below the conduction-band bottom. It takes more than one electron at once (negative U), and there the charge 0 lies 1.70 eV higher.", "Counting from the valence-band top, the study from r²SCAN's energies, in the same gap, has (+1/−1) at 4.13 eV.", "At a charge of +1, it has 3 H at 1.78 Å and 1 P at 2.11 Å, where N had 3 H at 1.04 Å and 1 P at 1.79 Å, and 3 H atoms have moved 0.8 Å away from the defect's site. At a charge of −1, it has 1 H at 1.34 Å and 1 P at 2.05 Å, where N had 3 H at 1.04 Å and 1 P at 1.79 Å (of which 2 H are now 2.82 to 3.05 Å away), and lies 1.5 Å off the site, and one O atom has moved 1.4 Å away from the defect's site.", "HSE06 often makes so wide a gap too narrow, by a few tenths of an eV or, in the widest, by over 2 eV, so levels may lie further from one edge or both than is given, and one just inside the true gap may be missed."], "on_the_method": {"known_error": "Twenty donors' levels were 0.13 eV from measured ones on average, but the eight deeper than 0.1 eV were 0.3 off and the worst 1.2."}}, "run_times": {"this_property": ["Our DFT code, r²SCAN single point (18 atoms, 4×4×4 k-mesh): 7 s on 4 vCPUs (AMD EPYC).", "Our DFT code, HSE06 single point (18 atoms, 4×4×4 k-mesh): 22 s on 16 vCPUs (AMD EPYC).", "Our DFT code, r²SCAN single point with band energies (18 atoms, 5×5×5 k-mesh, bands at 4 k-points): 12 s on 4 vCPUs (AMD EPYC).", "Our DFT code, r²SCAN DFPT Γ-point phonons, permittivity and Born charges with their ground state (18 atoms, 4×4×4 k-mesh, further k-points of its own for the field's response): 21 s on 16 vCPUs (AMD EPYC).", "pydefect, finite-size charge corrections, 12 runs: 2 to 4 s each on 4 vCPUs, summing to 35 s.", "Its runs, timed or not, include those on the perfect crystal, and the semilocal search for the defect's structures."]}}